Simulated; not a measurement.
{"material": "amorphous SiO₂/largely crystalline HfO₂ with an oxide layer of Ta", "family": "dipole layers between amorphous silica and largely crystalline hafnia", "design": {"dopant": "Ta", "codopant": null, "share": 50}, "added_cations_1e14_per_cm2": {"Ta": 7.26}, "method": "Learned potentials made this structure. NEP89 quenched the two films, and PET-MAD relaxed them, and then, with every mass set to 25 u, melted the middle of the stack at 5000 K, held it at 3200 K for 4.5 ps, cooled it to 1400 K in 9 ps and then to 100 K, and relaxed it. r²SCAN at 500 eV (PAW, Γ point, dipole correction) then relaxed it for up to 12 steps, towards 0.12 eV/Å. Atoms tagged 0 stayed where the potentials put them, and those tagged 2 moved as one body. The undoped stacks' and crystalline oxides' values were calculated beforehand in the DFT code, with the same PAW files. A threshold shift is the vacuum step of a blank, which is the same stack with a layer of HfO₂, less this stack's.", "check_against_measurements": "This method missed its check: for six elements, differences between mean shifts were 0.32 V off, where 0.25 was allowed and predicting no change gives 0.44. That supports a large change's direction, and not its size. The other quantities are unchecked.", "limits": "There is no silicon channel, gate metal or fixed charge, and the layer was put at the interface by hand. The potentials have no explicit long-range electrostatics. PET-MAD's energies favour large dipoles more than r²SCAN's do, so it probably exaggerates differences between layers. The slab's free faces can set its gap. The melt's height is fixed by an assumed volume for each oxide, which the added thickness mostly repeats.", "note": "This is one small glass. Its step scatters from glass to glass by 0.6 to 1.2 V, depending on the layer, so only the mean of many is a prediction. A state's shares are as the DFT code divides it among the atoms, and another division would give other shares.", "zero_of_the_shifts": "The blank only adds HfO₂ to HfO₂, which should shift nothing, yet its vacuum step lies 0.26 ± 0.05 V from that of the stack with no layer, for an unknown cause. So the zero of these shifts is unsure by about that much, and those from the blank were mostly more negative than the measured ones. This layer's mean shift is negative from the blank and positive from the stack with no layer, so the calculation doesn't show which way it moves a threshold.", "threshold_shift_of_all_cells_V": {"mean": -0.119, "standard_error": 0.067, "cells": 127, "mean_from_the_stack_with_no_layer": 0.142}, "r2SCAN": {"vacuum_step_hafnia_less_silica_eV": -2.436, "slab_gap_eV": 3.896, "highest_filled_state_shares": {"Si": 0.01, "O": 0.95, "Hf": 0.0, "Ta": 0.04}, "lowest_empty_state_shares": {"Si": 0.0, "O": 0.37, "Hf": 0.13, "Ta": 0.49}, "threshold_shift_V": 0.831, "largest_force_left_eV_per_angstrom": 0.109, "dopants": {"Ta": {"effective_coordination_number": 4.69, "oxygen_bond_angstrom": 1.924, "share_of_its_oxygens_on_Si": 0.3, "share_of_its_oxygens_on_Hf": 0.48}}, "Si_O_Si_bridges": 42, "oxygens_on_one_Si": 12, "O_O_bonds": 0}, "structure_from_the_learned_potentials": {"cell_angstrom": [10.5, 10.5, 30.0], "elements": "Si Si O O Si O O Si O Si Si Si O O O O Si Si O O O O Si O O O O O Si O Si O O O O O Si O Si O Si O O O O O O O O O Si O Si Si Si Si O Si O O O O O Si Si O O O O O O Si O Hf O Hf O O O O O O O O O Hf O Hf Hf O O O O O O Hf Hf O Hf Hf O O O O O O Hf Hf O Hf Hf Hf O O Hf O Hf O O Hf O Hf O O Hf Hf O Hf O O O O O O Hf O O O O Hf O Hf O O Ta O O O O O O O O O Ta Ta Ta Ta O O Ta Ta O O O O O Ta O O O O", "tags": "0110000100011010001011010101101001010110101110000001011100011110110101012221211111212112122112121111211222211121222122222222121122211122112211111111111111111111111111111111", "positions_angstrom": [[4.136, 7.156, 6.484], [6.894, 9.306, 13.82], [7.672, 3.028, 11.393], [8.192, 3.64, 8.803], [0.783, 10.255, 6.136], [3.46, 0.611, 9.168], [5.888, 6.121, 8.703], [0.867, 6.092, 16.008], [10.328, 5.417, 8.081], [1.398, 2.364, 6.63], [1.23, 7.497, 6.056], [4.676, 0.413, 12.742], [1.508, 6.785, 14.695], [1.045, 3.868, 6.206], [3.04, 2.632, 10.564], [9.166, 0.664, 9.002], [3.33, 0.616, 7.561], [4.938, 7.411, 9.1], [3.545, 8.877, 15.003], [4.761, 0.127, 7.022], [9.76, 5.791, 16.07], [7.227, 6.815, 11.369], [5.347, 4.935, 7.681], [5.618, 1.472, 11.979], [4.253, 4.158, 8.59], [4.35, 0.777, 14.282], [7.31, 9.97, 7.237], [1.378, 6.842, 10.041], [8.842, 6.698, 11.003], [4.71, 5.647, 6.365], [8.731, 3.659, 10.343], [0.608, 2.029, 8.011], [0.932, 1.259, 5.501], [1.139, 0.741, 10.303], [3.703, 7.352, 8.043], [3.022, 5.106, 10.804], [5.804, 9.42, 7.306], [5.289, 3.913, 11.11], [6.707, 6.518, 12.921], [8.168, 1.87, 6.856], [10.499, 1.511, 9.435], [9.794, 10.191, 6.733], [7.38, 7.484, 20.753], [5.106, 6.598, 13.299], [9.663, 7.431, 12.209], [0.265, 6.257, 5.612], [1.03, 7.616, 7.685], [5.348, 8.243, 6.238], [2.071, 10.156, 7.155], [5.714, 8.797, 8.809], [7.937, 3.423, 7.229], [10.057, 2.743, 10.361], [8.584, 0.428, 7.48], [2.724, 1.049, 10.522], [3.932, 3.932, 10.212], [2.738, 6.679, 10.911], [6.418, 3.913, 7.052], [10.377, 4.962, 6.519], [2.784, 7.264, 5.628], [4.148, 7.413, 10.491], [7.346, 7.746, 13.767], [9.176, 5.123, 10.84], [6.739, 7.353, 17.185], [0.256, 6.779, 8.85], [6.206, 2.966, 12.066], [5.598, 9.563, 12.89], [2.973, 2.084, 6.932], [9.385, 7.33, 9.576], [0.846, 8.879, 5.285], [2.588, 7.212, 12.43], [8.918, 4.305, 6.274], [7.306, 4.113, 14.547], [3.528, 0.351, 24.651], [10.148, 7.348, 23.187], [6.014, 2.099, 22.887], [8.451, 5.608, 20.628], [6.012, 5.598, 22.894], [4.604, 7.294, 21.065], [9.885, 5.508, 19.135], [9.887, 3.815, 21.052], [0.288, 1.158, 16.809], [9.874, 7.403, 20.95], [0.763, 9.097, 22.895], [8.385, 0.285, 17.058], [0.76, 5.6, 22.9], [0.358, 7.35, 19.0], [7.206, 1.914, 18.797], [2.235, 2.1, 24.279], [5.812, 0.356, 19.284], [8.777, 3.848, 24.656], [8.737, 2.104, 22.692], [4.67, 9.107, 19.167], [9.79, 0.334, 21.153], [3.49, 2.106, 22.695], [7.28, 0.303, 20.786], [10.148, 3.849, 23.184], [3.167, 2.006, 20.533], [6.699, 9.519, 15.413], [0.59, 3.728, 19.377], [8.51, 1.964, 20.626], [6.013, 9.098, 22.892], [7.899, 4.002, 17.802], [9.038, 7.542, 17.907], [3.489, 9.097, 22.698], [3.526, 3.848, 24.654], [8.735, 5.598, 22.699], [2.234, 5.598, 24.284], [3.328, 9.018, 20.635], [9.856, 1.931, 19.12], [8.66, 9.206, 20.565], [2.234, 9.097, 24.282], [8.797, 2.267, 17.133], [8.777, 0.351, 24.646], [8.775, 7.349, 24.657], [7.483, 9.097, 24.28], [4.301, 6.374, 18.741], [10.151, 0.349, 23.179], [6.335, 3.847, 24.705], [3.485, 5.598, 22.697], [7.485, 2.1, 24.276], [3.525, 7.348, 24.652], [4.901, 0.349, 23.181], [6.338, 0.351, 24.705], [1.085, 3.847, 24.711], [3.293, 5.573, 20.538], [7.483, 5.597, 24.282], [2.118, 3.76, 20.889], [6.112, 3.668, 19.1], [1.088, 0.35, 24.705], [1.085, 7.351, 24.715], [6.335, 7.349, 24.708], [7.258, 9.261, 18.824], [5.105, 0.298, 17.196], [6.981, 5.697, 19.068], [4.897, 3.848, 23.18], [8.737, 9.095, 22.697], [4.715, 2.096, 19.289], [2.073, 7.463, 20.194], [0.763, 2.1, 22.892], [4.898, 7.346, 23.181], [2.333, 10.09, 17.435], [6.027, 7.538, 19.231], [4.746, 4.188, 20.75], [2.128, 0.152, 20.223], [1.018, 0.406, 18.453], [1.364, 6.951, 17.302], [1.882, 4.715, 16.168], [0.684, 9.66, 13.512], [6.175, 3.296, 13.675], [1.895, 2.157, 18.846], [8.213, 3.004, 15.316], [0.592, 2.779, 14.427], [3.348, 0.264, 11.805], [9.315, 8.577, 15.522], [3.396, 7.234, 14.167], [8.101, 5.822, 17.163], [7.969, 9.018, 16.798], [9.713, 8.761, 13.618], [10.461, 3.547, 17.326], [6.998, 5.235, 15.734], [3.755, 0.146, 16.004], [1.244, 2.778, 16.021], [3.96, 6.237, 15.723], [2.892, 1.82, 16.118], [4.796, 4.081, 17.48], [10.4, 9.403, 19.05], [8.28, 10.01, 13.291], [3.523, 5.36, 17.327], [2.214, 4.982, 18.799], [4.565, 0.323, 21.063], [7.415, 3.77, 20.704], [7.62, 5.225, 13.354]]}, "structure_after_r2SCAN": {"cell_angstrom": [10.5, 10.5, 30.0], "elements": "Si Si O O Si O O Si O Si Si Si O O O O Si Si O O O O Si O O O O O Si O Si O O O O O Si O Si O Si O O O O O O O O O Si O Si Si Si Si O Si O O O O O Si Si O O O O O O Si O Hf O Hf O O O O O O O O O Hf O Hf Hf O O O O O O Hf Hf O Hf Hf O O O O O O Hf Hf O Hf Hf Hf O O Hf O Hf O O Hf O Hf O O Hf Hf O Hf O O O O O O Hf O O O O Hf O Hf O O Ta O O O O O O O O O Ta Ta Ta Ta O O Ta Ta O O O O O Ta O O O O", "tags": "0110000100011010001011010101101001010110101110000001011100011110110101012221211111212112122112121111211222211121222122222222121122211122112211111111111111111111111111111111", "positions_angstrom": [[4.136, 7.156, 6.484], [6.86, 9.312, 13.631], [7.687, 3.002, 11.362], [8.192, 3.64, 8.803], [0.783, 10.255, 6.136], [3.46, 0.611, 9.168], [5.888, 6.121, 8.703], [0.711, 6.181, 15.761], [10.328, 5.417, 8.081], [1.398, 2.364, 6.63], [1.23, 7.497, 6.056], [4.677, 0.416, 12.573], [1.351, 6.952, 14.498], [1.045, 3.868, 6.206], [2.994, 2.649, 10.543], [9.166, 0.664, 9.002], [3.33, 0.616, 7.561], [4.938, 7.411, 9.1], [3.451, 8.999, 14.823], [4.761, 0.127, 7.022], [9.606, 5.865, 15.817], [7.174, 6.892, 11.235], [5.347, 4.935, 7.681], [5.612, 1.444, 11.771], [4.253, 4.158, 8.59], [4.417, 0.846, 14.108], [7.31, 9.97, 7.237], [1.368, 6.804, 10.017], [8.797, 6.727, 10.924], [4.71, 5.647, 6.365], [8.741, 3.669, 10.328], [0.608, 2.029, 8.011], [0.932, 1.259, 5.501], [1.109, 0.729, 10.281], [3.703, 7.352, 8.043], [3.041, 5.116, 10.837], [5.804, 9.42, 7.306], [5.3, 3.912, 11.005], [6.605, 6.57, 12.761], [8.168, 1.87, 6.856], [10.484, 1.525, 9.425], [9.794, 10.191, 6.733], [7.191, 7.529, 20.459], [5.012, 6.686, 13.143], [9.622, 7.454, 12.123], [0.265, 6.257, 5.612], [1.03, 7.616, 7.685], [5.348, 8.243, 6.238], [2.071, 10.156, 7.155], [5.714, 8.797, 8.809], [7.937, 3.423, 7.229], [10.078, 2.774, 10.348], [8.584, 0.428, 7.48], [2.68, 1.064, 10.485], [3.903, 3.934, 10.184], [2.732, 6.684, 10.854], [6.418, 3.913, 7.052], [10.377, 4.962, 6.519], [2.784, 7.264, 5.628], [4.14, 7.424, 10.479], [7.288, 7.745, 13.655], [9.13, 5.15, 10.818], [6.593, 7.4, 16.92], [0.256, 6.779, 8.85], [6.187, 2.937, 11.934], [5.56, 9.547, 12.704], [2.973, 2.084, 6.932], [9.371, 7.354, 9.519], [0.846, 8.879, 5.285], [2.488, 7.33, 12.31], [8.918, 4.305, 6.274], [7.168, 4.135, 14.349], [3.312, 0.405, 24.355], [9.932, 7.402, 22.892], [5.798, 2.153, 22.592], [8.252, 5.653, 20.338], [5.796, 5.652, 22.599], [4.412, 7.352, 20.774], [9.701, 5.56, 18.854], [9.686, 3.867, 20.756], [0.138, 1.242, 16.509], [9.682, 7.456, 20.676], [0.547, 9.151, 22.599], [8.27, 0.339, 16.86], [0.544, 5.653, 22.605], [0.174, 7.415, 18.746], [7.038, 1.958, 18.542], [2.019, 2.154, 23.984], [5.632, 0.41, 19.028], [8.56, 3.902, 24.36], [8.521, 2.158, 22.396], [4.49, 9.154, 18.88], [9.599, 0.381, 20.854], [3.274, 2.16, 22.4], [7.091, 0.356, 20.53], [9.932, 3.903, 22.888], [2.977, 2.068, 20.244], [6.602, 9.587, 15.206], [0.41, 3.779, 19.083], [8.326, 2.018, 20.334], [5.797, 9.152, 22.596], [7.77, 4.04, 17.582], [8.853, 7.586, 17.702], [3.272, 9.151, 22.403], [3.31, 3.902, 24.358], [8.518, 5.652, 22.403], [2.018, 5.651, 23.988], [3.141, 9.066, 20.338], [9.707, 1.984, 18.848], [8.464, 9.259, 20.278], [2.018, 9.151, 23.987], [8.659, 2.314, 16.885], [8.56, 0.405, 24.35], [8.559, 7.402, 24.362], [7.267, 9.151, 23.984], [4.126, 6.402, 18.461], [9.935, 0.403, 22.883], [6.119, 3.901, 24.409], [3.269, 5.652, 22.402], [7.269, 2.154, 23.98], [3.309, 7.402, 24.356], [4.685, 0.403, 22.885], [6.122, 0.404, 24.409], [0.869, 3.901, 24.415], [3.103, 5.62, 20.256], [7.267, 5.651, 23.986], [1.91, 3.812, 20.62], [5.947, 3.71, 18.823], [0.872, 0.404, 24.41], [0.869, 7.405, 24.419], [6.119, 7.403, 24.412], [7.076, 9.317, 18.565], [4.99, 0.42, 16.975], [6.786, 5.734, 18.793], [4.681, 3.902, 22.884], [8.521, 9.149, 22.401], [4.551, 2.155, 19.046], [1.895, 7.5, 19.923], [0.547, 2.154, 22.596], [4.682, 7.4, 22.886], [2.197, 10.186, 17.154], [5.841, 7.584, 18.934], [4.546, 4.241, 20.478], [1.94, 0.203, 19.925], [0.863, 0.47, 18.154], [1.192, 7.001, 17.083], [1.712, 4.8, 15.87], [0.636, 9.77, 13.358], [6.046, 3.272, 13.533], [1.739, 2.219, 18.555], [8.113, 3.044, 15.09], [0.419, 2.88, 14.112], [3.288, 0.266, 11.762], [9.254, 8.671, 15.373], [3.305, 7.35, 14.002], [7.954, 5.864, 16.93], [7.852, 9.08, 16.586], [9.705, 8.817, 13.482], [10.318, 3.614, 17.046], [6.837, 5.244, 15.532], [3.659, 0.268, 15.76], [1.076, 2.855, 15.697], [3.818, 6.306, 15.524], [2.745, 1.923, 15.775], [4.641, 4.086, 17.201], [10.24, 9.456, 18.748], [8.239, 10.014, 13.1], [3.361, 5.36, 17.065], [2.048, 5.004, 18.517], [4.357, 0.366, 20.779], [7.216, 3.82, 20.438], [7.463, 5.235, 13.159]]}, "run_times": ["melt and quench of 2 cells with the learned potential PET-MAD, 64 runs (172 atoms): 2,169 to 5,211 s each on 4 vCPUs (AMD EPYC, Intel Xeon).", "r²SCAN relaxation, 128 runs (172 atoms): 123 to 933 s each on 16 vCPUs (AMD EPYC, Intel Xeon).", "HSE06 single point, 4 runs (172 atoms): 501 to 856 s each on 16 vCPUs (AMD EPYC, Intel Xeon)."]}